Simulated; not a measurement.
{"property": "binding energies and charge levels of a defect pair", "host": "diamond", "formula": "C", "space_group": "Fd-3m", "defect": "Mg on a site of C next to Si on a site of C", "symbol": "Mg_C–Si_C", "method": "The defects' values and the gaps are calculated by DFT, and not measured. The main ones are the hybrid HSE06's, with r²SCAN's beside them where those were obtained. The program is the DFT code, a plane-wave PAW code, at 420 eV, with one mean-value k-point in each supercell. In every functional the cell is held at r²SCAN's lattice, and the host's sites and the distances between them are r²SCAN's. At each charge r²SCAN relaxed many starts in the small cell (sites, bonds made or broken, spins and random moves), and the best of those in the main cell. HSE06 then relaxed the best few at the charges that might be stable, with further starts where a carrier might settle on one atom. In the main cell the lowest states' energies add r²SCAN's change from that k-point to a 2×2×2 mesh. Charged cells have Kumagai and Oba's correction (Phys. Rev. B 89, 195205), by our own code, with the static permittivity. Band edges are the perfect crystal's in the same functional, a hybrid's from a coarse mesh plus r²SCAN's change to a fine one, and they aren't shifted to the measured gap. As a check of the size, r²SCAN's lowest structures were relaxed again in the large cell. There is no spin–orbit coupling, dispersion term or vibrational energy. Each run's spin is collinear and fixed. Open shells with no net spin were tried only on dangling bonds in a covalent crystal, or where some moments had turned over by themselves. Holes on separate anions were mostly tried only with parallel spins, so their net spin is undecided.", "known_error": "Against 60 measured levels of pairs, most of them in Si and none a deep one in an oxide, this method's HSE06 missed by 0.09 eV on average and by at most 0.42, so close levels or spins may be in the wrong order, and 14 of the 60 came out metastable or at or beyond a band's edge. Against 18 measured binding energies HSE06 missed by 0.21 eV on average and by at most 0.74, nearly always binding too strongly. Other functionals' values weren't checked against measurements. Levels in wide-gap oxides and nitrides are probably less sure, since they move with the share of exact exchange. The large cell moved about 95% of r²SCAN's levels and bindings by 0.09 eV or less, though it tends to move a layered host's further. Searching 61 defects again, with three times the random moves, found a lower state in HSE06 for 5 of them, by 0.2 to 0.5 eV, and at 7 of 183 stable charges.", "definitions": "The two parts are nearest neighbours of their kinds of site, and an interstitial lies beside its partner or on an atom beside it. A binding energy is the separate parts' energy less the pair's, so it's positive where they attract. At a fixed charge the parts share it in the cheapest way that their counted states allow, which may leave a hole (h⁺) or an electron (e⁻) to the crystal. At a given Fermi level each has its own stable charge, and electrons come and go at that level. A neutral defect is the lowest of its neutral state and its charged ones with their carriers given to the crystal, at the band's edge or self-trapped. Each charge has the lowest sites, shape and spin that were found for it, so a level may join states on unlike sites. Levels are thermodynamic. Stable charges, structures and unlabelled values are HSE06's. A level at or just beyond an edge is of a localised state, and may lie inside the real gap, above all where HSE06's is too narrow. Another functional's values are for the same charges, from its own valence band, and may lie outside its own gap. They're left out where no such state was obtained in it, or its lowest isn't counted. A state isn't counted if a carrier has over 30% of its weight spread on the far half of the atoms, so shallow, hydrogen-like levels are missing, and such a donor or acceptor shows as charged across the gap. Nor is one in which the host breaks down at an extreme charge, by joining its anions with more holes than the parts bring or by further atoms leaving their sites, though most that have a milder charge's shape do count, as do most pairs with v_O at +2. Such states weren't searched in full. A state's energy is its cell's less the perfect cell's, with its electrons exchanged at the valence band's top and no reservoir for its atoms. Its nearest atoms are in Å from its middle. An atom's moment is the spin in its share of the cell, which can be a neighbour's dangling bond's. A small v is a vacancy.", "notes_with_values_in_HSE06_unless_they_name_another_method": [], "band_gap_eV": {"HSE06": 5.3, "r2SCAN": 4.36}, "binding_energies": {"at_fixed_charge": [{"reaction": "Mg_C(+1) + Si_C(0) → Mg_C–Si_C(+1)", "binding_eV": {"HSE06": 1.24, "r2SCAN": 1.27, "r2SCAN_in_the_large_cell": 1.32}}, {"reaction": "Mg_C(0) + Si_C(0) → Mg_C–Si_C(0)", "binding_eV": {"HSE06": 2.41, "r2SCAN": 2.24, "r2SCAN_in_the_large_cell": 2.23}}, {"reaction": "Mg_C(-1) + Si_C(0) → Mg_C–Si_C(-1)", "binding_eV": {"HSE06": 0.25, "r2SCAN": 0.3, "r2SCAN_in_the_large_cell": 0.31}}, {"reaction": "Mg_C(-2) + Si_C(0) → Mg_C–Si_C(-2)", "binding_eV": {"HSE06": -1.62, "r2SCAN": -1.48, "r2SCAN_in_the_large_cell": -1.45}}], "by_fermi_level_in_HSE06": [{"fermi_level": "the valence band's top", "reaction": "Mg_C(+1) + Si_C(0) → Mg_C–Si_C(+1)", "binding_eV": {"HSE06": 1.24}}, {"fermi_level": "mid-gap", "reaction": "Mg_C(-1) + Si_C(0) → Mg_C–Si_C(0) + e⁻", "binding_eV": {"HSE06": 1.86}}, {"fermi_level": "the conduction band's bottom", "reaction": "Mg_C(-2) + Si_C(0) → Mg_C–Si_C(-2)", "binding_eV": {"HSE06": -1.62}}], "between_neutral_defects_in_HSE06": {"binding_eV": {"HSE06": 2.41}, "with_their_carriers_in_the_crystal": []}, "further_apart_in_r2SCAN": {"charge": -2, "about": "Some pairings beyond nearest neighbours, on the nearest pair's kinds of site, each relaxed once at its spin, with no search. A negative energy means that it's bound more strongly.", "pairings": [{"sites_apart_Å": 2.52, "energy_above_the_nearest_pair_eV": {"r2SCAN": -1.95}}, {"sites_apart_Å": 2.95, "energy_above_the_nearest_pair_eV": {"r2SCAN": -1.86}}, {"sites_apart_Å": 3.56, "energy_above_the_nearest_pair_eV": {"r2SCAN": -1.52}}]}}, "stable_charges_in_HSE06": [1, 0, -1, -2], "charge_transition_levels": [{"transition": "(+1/0)", "above_valence_band_eV": {"HSE06": 0.14, "r2SCAN": -0.08, "r2SCAN_in_the_large_cell": -0.03}, "below_conduction_band_in_HSE06_eV": 5.16}, {"transition": "(0/-1)", "above_valence_band_eV": {"HSE06": 4.26, "r2SCAN": 3.62, "r2SCAN_in_the_large_cell": 3.62}, "below_conduction_band_in_HSE06_eV": 1.04}, {"transition": "(-1/-2)", "above_valence_band_eV": {"HSE06": 4.79, "r2SCAN": 4.28, "r2SCAN_in_the_large_cell": 4.27}, "below_conduction_band_in_HSE06_eV": 0.51}], "parts_alone": {"Mg_C": {"stable_charges_in_HSE06": [1, 0, -1, -2], "charge_transition_levels": [{"transition": "(+1/0)", "above_valence_band_eV": {"HSE06": 1.32, "r2SCAN": 0.88, "r2SCAN_in_the_large_cell": 0.88}, "below_conduction_band_in_HSE06_eV": 3.99}, {"transition": "(0/-1)", "above_valence_band_eV": {"HSE06": 2.1, "r2SCAN": 1.68, "r2SCAN_in_the_large_cell": 1.69}, "below_conduction_band_in_HSE06_eV": 3.2}, {"transition": "(-1/-2)", "above_valence_band_eV": {"HSE06": 2.92, "r2SCAN": 2.5, "r2SCAN_in_the_large_cell": 2.5}, "below_conduction_band_in_HSE06_eV": 2.38}]}, "Si_C": {"stable_charges_in_HSE06": [0], "charge_transition_levels": []}}, "states": [{"method": "HSE06, with r²SCAN's change to the finer mesh in its energy", "charge": 2, "stable_for_fermi_levels_eV": null, "net_spin_μB": 2, "structure": "One Mg lies between the sites, with 9 C at 1.85 to 2.15 Å and 1 Si at 2.31 Å. One Si lies on a 4-fold site of C, with 3 C at 1.78 to 1.79 Å and 1 Mg at 2.31 Å. A 4-fold site of C is empty, 1.04 Å from the Mg and 1.27 Å from the Si. Those two atoms are 2.31 Å apart. Its largest moments, in μB, are 0.40 on C, 0.30 on C and 0.30 on C.", "energy_eV": {"HSE06": -2044.663}, "of_which_Kumagai_Oba_correction_eV": 1.395}, {"method": "HSE06, with r²SCAN's change to the finer mesh in its energy", "charge": 1, "stable_for_fermi_levels_eV": [0.0, 0.14], "net_spin_μB": 1, "structure": "One Mg lies between the sites, with 9 C at 1.82 to 2.12 Å and 1 Si at 2.24 Å. One Si lies 0.38 Å from a 4-fold site of C, with 5 C at 1.81 to 2.35 Å and 1 Mg at 2.24 Å. A 4-fold site of C is empty, 1.08 Å from the Mg and 1.16 Å from the Si. Those two atoms are 2.24 Å apart. Its largest moments, in μB, are 0.24 on C and 0.20 on C.", "energy_eV": {"HSE06": -2045.177}, "of_which_Kumagai_Oba_correction_eV": 0.404, "nearest_atoms": ["Mg 0.64 -0.64 0.64", "Si -0.65 0.65 -0.66", "C 0.93 -0.93 -1.13", "C 0.96 1.14 0.99", "C -1.14 -0.97 1.00", "C 0.14 1.81 -1.81", "C -1.81 -0.14 -1.81", "C -1.80 1.80 0.14", "C 1.84 -1.85 -0.07", "C 1.84 0.08 1.86", "C -0.08 -1.85 1.86", "C 0.89 -2.72 0.89", "C 2.72 -0.89 0.89", "C 0.88 -0.89 2.73"]}, {"method": "HSE06, with r²SCAN's change to the finer mesh in its energy", "charge": 0, "stable_for_fermi_levels_eV": [0.14, 4.26], "net_spin_μB": 0, "structure": "One Mg lies between the sites, with 9 C at 1.82 to 2.11 Å and 1 Si at 2.20 Å. One Si lies 0.43 Å from a 4-fold site of C, with 6 C at 1.83 to 2.27 Å and 1 Mg at 2.20 Å. A 4-fold site of C is empty, 1.09 Å from the Mg and 1.11 Å from the Si. Those two atoms are 2.20 Å apart.", "energy_eV": {"HSE06": -2045.036}, "of_which_Kumagai_Oba_correction_eV": 0, "nearest_atoms": ["Mg 0.63 -0.63 0.63", "Si -0.64 0.64 -0.64", "C -1.14 -0.93 0.93", "C 0.93 1.14 0.93", "C 0.93 -0.93 -1.14", "C -1.81 -0.12 -1.81", "C 0.12 1.81 -1.81", "C -1.81 1.81 0.12", "C 1.84 0.09 1.84", "C -0.09 -1.84 1.84", "C 1.84 -1.84 -0.09", "C 2.71 -0.88 0.88", "C 0.88 -0.88 2.71", "C 0.88 -2.71 0.88"]}, {"method": "HSE06, with r²SCAN's change to the finer mesh in its energy", "charge": -1, "stable_for_fermi_levels_eV": [4.26, 4.79], "net_spin_μB": 1, "structure": "One Mg lies between the sites, with 9 C at 1.80 to 2.22 Å and 1 Si at 2.22 Å. One Si lies 0.42 Å from a 4-fold site of C, with 6 C at 1.83 to 2.30 Å and 1 Mg at 2.22 Å. A 4-fold site of C is empty, 1.10 Å from the Mg and 1.13 Å from the Si. Those two atoms are 2.22 Å apart. Of the host's other atoms, these have drawn apart: C–C from 1.54 to 2.30 Å. Its largest moments, in μB, are 0.44 on C and 0.29 on C.", "energy_eV": {"HSE06": -2040.772}, "of_which_Kumagai_Oba_correction_eV": 0.179, "nearest_atoms": ["Mg 0.67 -0.56 0.67", "Si -0.65 0.64 -0.65", "C 0.65 1.24 0.65", "C -1.12 -1.00 0.90", "C 0.90 -1.00 -1.12", "C 1.93 -0.17 1.94", "C 0.08 1.78 -1.87", "C -1.87 1.78 0.08", "C -1.82 -0.18 -1.82", "C -0.09 -1.90 1.80", "C 1.80 -1.90 -0.09", "C 2.71 -0.99 0.89", "C 0.90 -0.99 2.71"], "next_state_found": {"method": "HSE06", "higher_by_eV": {"HSE06": 0.64}, "net_spin_μB": 1, "structure": "One Mg lies 0.91 Å from a 4-fold site of C, with 9 C at 1.81 to 2.22 Å and 1 Si at 2.20 Å. One Si lies on a 4-fold site of C, with 3 C at 1.78 Å and 1 Mg at 2.20 Å. Those two atoms are 2.20 Å apart. Its largest moments, in μB, are 0.37 on Si."}}, {"method": "HSE06, with r²SCAN's change to the finer mesh in its energy", "charge": -2, "stable_for_fermi_levels_eV": [4.79, 5.3], "net_spin_μB": 0, "structure": "One Mg lies between the sites, with 9 C at 1.78 to 2.28 Å and 1 Si at 2.25 Å. One Si lies 0.41 Å from a 4-fold site of C, with 6 C at 1.82 to 2.34 Å and 1 Mg at 2.25 Å. A 4-fold site of C is empty, 1.13 Å from the Mg and 1.16 Å from the Si. Those two atoms are 2.25 Å apart. Of the host's other atoms, these have drawn apart: C–C from 1.54 to 2.51 Å.", "energy_eV": {"HSE06": -2035.978}, "of_which_Kumagai_Oba_correction_eV": 0.955, "nearest_atoms": ["Mg 0.70 -0.53 0.70", "Si -0.66 0.65 -0.66", "C 0.56 1.24 0.56", "C -1.12 -1.04 0.89", "C 0.89 -1.04 -1.12", "C 1.97 -0.28 1.98", "C 0.07 1.75 -1.91", "C -1.91 1.75 0.07", "C -1.83 -0.21 -1.83", "C -0.10 -1.94 1.77", "C 1.77 -1.94 -0.10", "C 2.71 -1.04 0.90", "C 0.90 -1.04 2.71"]}, {"method": "HSE06, with r²SCAN's change to the finer mesh in its energy", "charge": -3, "stable_for_fermi_levels_eV": null, "net_spin_μB": 1, "structure": "One Mg lies between the sites, with 9 C at 1.82 to 2.25 Å and 1 Si at 2.24 Å. One Si lies 0.42 Å from a 4-fold site of C, with 6 C at 1.83 to 2.33 Å and 1 Mg at 2.24 Å. A 4-fold site of C is empty, 1.14 Å from the Mg and 1.13 Å from the Si. Those two atoms are 2.24 Å apart. Of the host's other atoms, these have drawn apart: C–C from 1.54 to 2.25 Å and C–C from 1.54 to 2.49 Å. Its largest moments, in μB, are 0.42 on C and 0.29 on C.", "energy_eV": {"HSE06": -2029.649}, "of_which_Kumagai_Oba_correction_eV": 2.333}], "search": {"charges_tried": [-4, -3, -2, -1, 0, 1, 2, 3, 4], "r2SCAN_relaxations_in_the_small_cell": 433, "r2SCAN_relaxations_in_the_main_cell": 29, "HSE06_relaxations": 12}, "host_crystal": {"lattice": "relaxed in r²SCAN", "primitive_cell_Å": ["0.0000 1.7800 -1.7800", "-1.7800 -1.7800 0.0000", "0.0000 1.7800 1.7800"], "atoms_Å": ["C -1.3350 0.4450 -1.3350", "C -0.4450 1.3350 1.3350"], "static_permittivity_in_r2SCAN_xx_yy_zz": [5.8, 5.8, 5.8], "supercells": {"small": {"atoms": 96, "nearest_image_Å": 8.7}, "main": {"atoms": 216, "nearest_image_Å": 10.7, "matrix": [[-3, 0, 3], [-3, 0, -3], [-3, -6, -3]], "k_point": [0.23, -0.23, -0.25]}, "large": {"atoms": 512, "nearest_image_Å": 14.2}}}, "run_times": ["search of many r²SCAN relaxations, four at a time, in the small cell, 12 runs (96 atoms): 391 to 909 s each on 16 vCPUs (AMD EPYC).", "r²SCAN relaxation, in the main cell, 33 runs: 29 to 148 s each on 8 vCPUs (AMD EPYC, Intel Xeon).", "HSE06 band edges, in the primitive cell (2 atoms): 8 s on 32 vCPUs (AMD EPYC).", "r²SCAN band edges, in the primitive cell, 2 runs (2 atoms): 6 to 27 s each on 32 vCPUs (AMD EPYC).", "HSE06 relaxation, in the main cell, 13 runs: 4 to 11 s each on one H100.", "r²SCAN single point, in the main cell on 2×2×2 k-points, 21 runs: 36 to 176 s each on 16 vCPUs (AMD EPYC, Intel Xeon).", "r²SCAN single point, in the main cell, 7 runs: 22 to 54 s each on 8 vCPUs (AMD EPYC).", "r²SCAN relaxation, in the large cell: 44 s on 32 vCPUs (AMD EPYC).", "r²SCAN relaxation, in the large cell, 4 runs: 7 to 9 s each on one H100."]}